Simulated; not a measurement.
{"formula": "TiVB4", "space_group": "P6/mmm", "property": "electric field gradients and quadrupole couplings", "method": {"name": "r²SCAN", "program": "dft", "known_error": "In our tests on 74 crystals, 83 quadrupole couplings of various elements lay typically 10% from the measured ones, and within 25% four times in five, though small ones can be far off."}, "notes": ["The gradients are for atoms at rest. Vzz is the tensor's principal value of largest size. A coupling is the size of eQVzz/h, for the isotope's tabulated quadrupole moment Q (Stone, IAEA, INDC(NDS)-0833, 2021)."], "caution": "Some of these results are doubtful; see the notes after them.", "structure": {"cell": {"a": 3.004, "c": 6.238}, "sites": [["Ti", "1a", 0, 0, 0], ["V", "1b", 0, 0, 0.5], ["B", "4h", "1/3", "2/3", 0.2568]], "relaxed_in": "r²SCAN", "starting_structure": "a calculated one from the Materials Project"}, "values": {"sites": {"Ti": {"Vzz_1e21_V_per_m2": 2.6, "asymmetry": 0.0, "isotope": "49Ti", "quadrupole_coupling_size_MHz": 15.5, "highest_NQR_line_MHz": 3.32}, "V": {"Vzz_1e21_V_per_m2": 0.59, "asymmetry": 0.0, "isotope": "51V", "quadrupole_coupling_size_MHz": 0.747, "highest_NQR_line_MHz": 0.16}, "B": {"Vzz_1e21_V_per_m2": 0.29, "asymmetry": 0.0, "Vzz_axis": "along c", "isotope": "11B", "quadrupole_coupling_size_MHz": 0.283, "highest_NQR_line_MHz": 0.141}}}, "ground_state": {"method": "r²SCAN", "program": "dft", "energy_above_hull_meV_per_atom": 4, "magnetic_order": "none"}, "notes_on_the_results": {"notes": ["By Löwdin's projections, B's p orbital along the axis of Vzz holds 0.92 electrons, and the two across it 0.87 each on average. These counts move charge from anions to cations, so they compare only between sites with like neighbours, and to about 0.03 electron. In our tests an imbalance of under 0.2 electron followed the gradient poorly.", "At Ti and V, a coarser mesh of k-points may change the gradient by up to a quarter, or by 0.04 × 10²¹ V/m² where it is small."]}, "run_times": {"this_property": ["r²SCAN single point with electric field gradients, 2 runs (6 atoms): 10 s (4,410 k-points) and 15 s (9,477 k-points) on 4 vCPUs (AMD EPYC).", "r²SCAN single point (6 atoms, 2,048 k-points): 6 s on 4 vCPUs (AMD EPYC).", "Together these used 2.1 vCPU-minutes."]}}